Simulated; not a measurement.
{"material": "amorphous SiO₂/largely crystalline HfO₂ with an oxide layer of 50% Eu and 50% Zr", "family": "dipole layers between amorphous silica and largely crystalline hafnia", "design": {"dopant": "Zr", "codopant": "Eu", "share": 50}, "added_cations_1e14_per_cm2": {"Eu": 3.63, "Zr": 3.63}, "method": "Learned potentials made this structure. NEP89 quenched the two films, and PET-MAD relaxed them, and then, with every mass set to 25 u, melted the middle of the stack at 5000 K, held it at 3200 K for 4.5 ps, cooled it to 1400 K in 9 ps and then to 100 K, and relaxed it. r²SCAN in VASP at 420 eV (PAW, Γ point, dipole correction) then relaxed it for up to 12 steps, towards 0.12 eV/Å. Atoms tagged 0 stayed where the potentials put them, and those tagged 2 moved as one body. A threshold shift is the vacuum step of a blank, which is the same stack with a layer of HfO₂, less this stack's. The learned potential is poor for open 4f shells, so it melted Y in place of Eu, and only the DFT relaxation tells the two apart. There Eu is trivalent, with its 4f electrons held in the core, so their levels are left out of the gap. Our DFT code has no PAW file of Eu, Gd or Yb with 4f in the core, so VASP calculated these cells. The undoped ones are our DFT code's.", "check_against_measurements": "This method missed its check: for six elements, differences between mean shifts were 0.32 V off, where 0.25 was allowed and predicting no change gives 0.44. That supports a large change's direction, and not its size. The other quantities are unchecked. No measured shift was compared for Eu. No measured shift was compared for Zr.", "limits": "There is no silicon channel, gate metal or fixed charge, and the layer was put at the interface by hand. The potentials have no explicit long-range electrostatics. PET-MAD's energies favour large dipoles more than r²SCAN's do, so it probably exaggerates differences between layers. The slab's free faces can set its gap. The melt's height is fixed by an assumed volume for each oxide, which the added thickness mostly repeats.", "note": "This is one small glass. Its step scatters from glass to glass by 0.6 to 1.2 V, depending on the layer, so only the mean of many is a prediction. A state's shares are of its weight inside VASP's PAW spheres, and another division would give other shares.", "zero_of_the_shifts": "The blank only adds HfO₂ to HfO₂, which should shift nothing, yet its vacuum step lies 0.26 ± 0.05 V from that of the stack with no layer, for an unknown cause. So the zero of these shifts is unsure by about that much, and those from the blank were mostly more negative than the measured ones.", "threshold_shift_of_all_cells_V": {"mean": -0.274, "standard_error": 0.07, "cells": 127, "mean_from_the_stack_with_no_layer": -0.013}, "r2SCAN": {"vacuum_step_hafnia_less_silica_eV": -2.377, "slab_gap_eV": 3.588, "highest_filled_state_shares": {"O": 0.98, "Si": 0.01, "Hf": 0.0, "Zr": 0.0, "Eu": 0.01}, "lowest_empty_state_shares": {"O": 0.1, "Si": 0.0, "Hf": 0.16, "Zr": 0.73, "Eu": 0.01}, "threshold_shift_V": 0.806, "largest_force_left_eV_per_angstrom": 0.102, "dopants": {"Eu": {"effective_coordination_number": 5.47, "oxygen_bond_angstrom": 2.318, "share_of_its_oxygens_on_Si": 0.5, "share_of_its_oxygens_on_Hf": 0.67}, "Zr": {"effective_coordination_number": 5.3, "oxygen_bond_angstrom": 2.094, "share_of_its_oxygens_on_Si": 0.42, "share_of_its_oxygens_on_Hf": 0.63}}, "Si_O_Si_bridges": 40, "oxygens_on_one_Si": 16, "O_O_bonds": 0}, "structure_from_the_learned_potentials": {"cell_angstrom": [10.5, 10.5, 29.0], "elements": "O Si Si O O Si Si O O Si O O O O O O Si Si O O O O O Si O O O O O Si O O Si Si Si O O O O O Si O Si O O Si O Si O O O O O O Si Si Si O Si O Si O O O O O Si Si Si O O O O O O O Hf O O Hf Hf O Hf O Hf O O Hf O O O Hf O O Hf O Hf O O Hf O O O O Hf O O O Hf Hf O O O Hf O Hf O Hf O O O Hf O Hf O Hf O O O Hf O O Hf O O Hf O Hf O O O Hf O O O O Zr Zr O Eu O Eu O O O O Eu O Zr O Zr O O Eu O O", "tags": "0111011010010010000011001111000001011000110100110100011000110100110110001221211212112121121222211112112222122112222121112112211212111221221121221111111111111111111111", "positions_angstrom": [[3.617, 1.126, 7.367], [2.251, 2.216, 15.145], [0.433, 0.711, 11.656], [9.945, 0.934, 12.945], [2.63, 7.328, 5.54], [7.662, 7.094, 11.54], [3.31, 1.214, 11.407], [6.095, 4.151, 5.777], [9.542, 4.236, 14.135], [1.507, 3.139, 6.163], [9.418, 0.23, 5.994], [1.185, 8.083, 9.502], [2.141, 4.634, 5.924], [0.182, 6.115, 5.986], [6.103, 3.034, 10.15], [10.441, 2.784, 5.83], [6.279, 2.517, 5.967], [1.749, 6.162, 6.316], [7.219, 9.412, 6.846], [8.988, 1.961, 7.917], [3.369, 10.094, 11.501], [2.915, 9.375, 16.267], [2.459, 2.173, 5.266], [8.832, 9.543, 6.946], [7.356, 1.458, 13.879], [4.495, 7.901, 11.242], [8.791, 7.78, 10.552], [2.355, 7.982, 12.796], [9.32, 8.074, 6.55], [2.61, 7.685, 8.636], [4.846, 8.746, 6.307], [6.202, 2.205, 7.566], [6.778, 5.261, 6.768], [8.283, 4.426, 13.158], [9.443, 6.507, 6.922], [10.328, 1.171, 10.215], [8.16, 2.494, 15.99], [1.699, 2.822, 7.758], [9.465, 6.393, 8.553], [7.808, 2.2, 5.516], [0.748, 8.152, 12.305], [6.457, 6.514, 10.565], [3.26, 8.761, 6.083], [10.405, 8.242, 13.667], [5.09, 1.649, 5.251], [9.194, 1.832, 6.292], [3.082, 1.582, 9.839], [3.743, 8.808, 12.334], [9.324, 9.931, 8.445], [0.375, 6.848, 11.381], [3.969, 6.852, 8.949], [2.619, 8.9, 7.561], [6.53, 4.688, 8.267], [0.638, 9.598, 11.597], [6.927, 2.669, 14.896], [3.077, 2.262, 8.394], [6.088, 8.315, 7.213], [6.265, 6.781, 6.723], [10.233, 7.266, 9.864], [1.794, 1.548, 11.963], [3.602, 1.123, 5.736], [2.407, 3.85, 14.924], [8.343, 5.433, 6.423], [1.749, 6.509, 7.924], [6.379, 9.422, 15.886], [8.11, 3.283, 12.037], [5.746, 3.326, 8.644], [9.082, 0.886, 9.195], [5.249, 7.369, 9.912], [5.972, 8.356, 8.846], [3.092, 10.142, 5.233], [4.138, 3.494, 8.494], [6.935, 4.135, 14.172], [0.217, 7.822, 21.743], [0.266, 9.573, 23.698], [9.229, 9.506, 19.46], [1.632, 9.572, 22.223], [6.293, 9.581, 20.107], [7.9, 6.944, 15.318], [6.88, 2.565, 22.242], [2.455, 9.561, 18.205], [5.469, 0.82, 21.753], [6.292, 7.893, 14.509], [3.058, 2.065, 16.576], [9.472, 4.316, 23.334], [7.784, 0.848, 10.177], [8.324, 9.569, 23.763], [0.063, 4.332, 19.567], [0.697, 6.537, 15.575], [7.992, 4.315, 21.955], [9.372, 2.636, 19.672], [6.88, 6.066, 22.241], [3.067, 9.57, 23.758], [8.326, 6.069, 23.763], [1.631, 2.571, 22.221], [3.796, 8.155, 18.796], [5.492, 7.714, 19.676], [4.251, 5.974, 19.865], [6.707, 4.384, 17.965], [6.884, 9.567, 22.237], [1.295, 9.549, 20.07], [3.928, 0.464, 18.492], [5.51, 2.565, 23.714], [5.465, 4.314, 21.755], [1.63, 6.072, 22.223], [2.746, 7.822, 21.939], [9.357, 6.105, 19.7], [7.995, 7.817, 21.95], [9.47, 7.818, 23.333], [5.361, 4.275, 19.584], [6.744, 6.006, 20.033], [5.466, 7.811, 21.755], [8.325, 2.565, 23.767], [9.473, 0.818, 23.332], [5.511, 6.063, 23.714], [8.013, 2.608, 18.149], [0.215, 4.32, 21.742], [5.496, 0.913, 19.638], [1.462, 4.285, 18.078], [9.146, 0.9, 17.86], [0.268, 2.571, 23.699], [2.734, 2.484, 18.534], [4.21, 2.556, 19.926], [4.214, 4.319, 23.336], [5.51, 9.567, 23.704], [2.742, 6.124, 18.535], [1.356, 6.029, 20.099], [2.749, 0.819, 21.937], [6.746, 2.597, 19.97], [4.214, 7.818, 23.336], [9.25, 7.724, 17.562], [4.741, 1.688, 11.995], [10.386, 0.772, 19.558], [2.745, 4.324, 21.939], [0.266, 6.069, 23.7], [10.454, 7.875, 19.557], [0.22, 0.825, 21.741], [4.215, 0.818, 23.334], [5.496, 2.496, 15.584], [1.37, 2.621, 20.098], [7.997, 0.818, 21.947], [9.656, 7.769, 15.449], [3.068, 2.57, 23.75], [3.068, 6.072, 23.755], [8.231, 5.86, 12.427], [4.477, 9.003, 13.785], [7.965, 6.09, 18.251], [9.371, 1.12, 14.779], [9.129, 9.809, 15.737], [4.515, 0.357, 15.627], [7.058, 8.113, 12.665], [4.39, 4.523, 15.833], [1.364, 7.764, 18.136], [1.348, 0.839, 18.207], [6.782, 7.811, 18.128], [0.609, 2.045, 15.39], [2.814, 7.556, 15.091], [3.012, 1.131, 14.276], [7.916, 9.667, 17.54], [9.305, 4.405, 17.735], [6.791, 1.905, 11.541], [3.992, 4.189, 18.051], [3.197, 6.174, 16.639], [0.325, 4.421, 15.835], [6.672, 0.872, 17.974], [4.903, 6.505, 14.778]]}, "structure_after_r2SCAN": {"cell_angstrom": [10.5, 10.5, 29.0], "elements": "O Si Si O O Si Si O O Si O O O O O O Si Si O O O O O Si O O O O O Si O O Si Si Si O O O O O Si O Si O O Si O Si O O O O O O Si Si Si O Si O Si O O O O O Si Si Si O O O O O O O Hf O O Hf Hf O Hf O Hf O O Hf O O O Hf O O Hf O Hf O O Hf O O O O Hf O O O Hf Hf O O O Hf O Hf O Hf O O O Hf O Hf O Hf O O O Hf O O Hf O O Hf O Hf O O O Hf O O O O Zr Zr O Eu O Eu O O O O Eu O Zr O Zr O O Eu O O", "tags": "0111011010010010000011001111000001011000110100110100011000110100110110001221211212112121121222211112112222122112222121112112211212111221221121221111111111111111111111", "positions_angstrom": [[3.617, 1.126, 7.367], [2.118, 1.839, 14.869], [0.357, 0.626, 11.608], [9.817, 0.748, 12.854], [2.63, 7.328, 5.54], [7.672, 6.951, 11.46], [3.242, 1.177, 11.39], [6.095, 4.151, 5.777], [9.446, 4.024, 13.965], [1.507, 3.139, 6.163], [9.418, 0.23, 5.994], [1.186, 8.066, 9.509], [2.141, 4.634, 5.924], [0.182, 6.115, 5.986], [6.05, 3.011, 10.156], [10.441, 2.784, 5.83], [6.279, 2.517, 5.967], [1.749, 6.162, 6.316], [7.219, 9.412, 6.846], [8.988, 1.961, 7.917], [3.364, 10.052, 11.38], [2.718, 9.077, 16.061], [2.459, 2.173, 5.266], [8.832, 9.543, 6.946], [7.248, 1.184, 13.684], [4.636, 7.91, 11.215], [8.786, 7.736, 10.543], [2.421, 7.886, 12.556], [9.32, 8.074, 6.55], [2.61, 7.685, 8.636], [4.846, 8.746, 6.307], [6.202, 2.205, 7.566], [6.778, 5.261, 6.768], [8.23, 4.196, 12.952], [9.443, 6.507, 6.922], [10.253, 1.149, 10.204], [8.055, 2.249, 15.77], [1.699, 2.822, 7.758], [9.465, 6.393, 8.553], [7.808, 2.2, 5.516], [0.797, 8.07, 12.21], [6.464, 6.417, 10.48], [3.26, 8.761, 6.083], [10.669, 8.052, 13.703], [5.09, 1.649, 5.251], [9.194, 1.832, 6.292], [3.024, 1.595, 9.838], [3.775, 8.786, 12.231], [9.324, 9.931, 8.445], [0.349, 6.759, 11.333], [3.969, 6.852, 8.949], [2.619, 8.9, 7.561], [6.53, 4.688, 8.267], [0.59, 9.516, 11.55], [6.825, 2.414, 14.672], [3.077, 2.262, 8.394], [6.088, 8.315, 7.213], [6.265, 6.781, 6.723], [10.227, 7.233, 9.835], [1.707, 1.469, 11.942], [3.602, 1.123, 5.736], [2.272, 3.45, 14.552], [8.343, 5.433, 6.423], [1.749, 6.509, 7.924], [6.28, 9.074, 15.796], [8.159, 3.05, 11.837], [5.746, 3.326, 8.644], [9.031, 0.873, 9.166], [5.277, 7.328, 9.869], [5.972, 8.356, 8.846], [3.092, 10.142, 5.233], [4.138, 3.494, 8.494], [6.834, 3.861, 13.902], [0.041, 7.472, 21.441], [0.09, 9.223, 23.396], [9.102, 9.192, 19.204], [1.456, 9.221, 21.921], [6.135, 9.234, 19.811], [7.675, 6.565, 15.202], [6.704, 2.214, 21.939], [2.324, 9.215, 17.975], [5.293, 0.469, 21.451], [6.12, 7.618, 14.381], [2.916, 1.804, 16.324], [9.296, 3.965, 23.031], [7.68, 0.758, 10.061], [8.148, 9.219, 23.461], [-0.104, 3.988, 19.306], [0.424, 6.211, 15.473], [7.816, 3.964, 21.652], [9.224, 2.276, 19.424], [6.704, 5.715, 21.939], [2.891, 9.219, 23.455], [8.15, 5.718, 23.461], [1.455, 2.22, 21.918], [3.671, 7.775, 18.47], [5.342, 7.355, 19.393], [4.112, 5.633, 19.591], [6.576, 4.033, 17.702], [6.708, 9.216, 21.934], [1.145, 9.203, 19.801], [3.83, 0.085, 18.181], [5.334, 2.214, 23.411], [5.289, 3.964, 21.453], [1.454, 5.721, 21.92], [2.57, 7.471, 21.637], [9.214, 5.783, 19.405], [7.819, 7.466, 21.647], [9.294, 7.467, 23.031], [5.213, 3.938, 19.291], [6.589, 5.653, 19.753], [5.29, 7.46, 21.452], [8.149, 2.214, 23.464], [9.296, 0.468, 23.03], [5.335, 5.713, 23.412], [7.874, 2.274, 17.91], [0.039, 3.97, 21.439], [5.355, 0.575, 19.348], [1.328, 3.912, 17.873], [9.033, 0.588, 17.557], [0.092, 2.22, 23.396], [2.579, 2.175, 18.264], [4.07, 2.204, 19.616], [4.037, 3.968, 23.033], [5.334, 9.217, 23.402], [2.594, 5.792, 18.267], [1.204, 5.683, 19.812], [2.573, 0.469, 21.635], [6.592, 2.259, 19.707], [4.038, 7.467, 23.033], [9.124, 7.43, 17.305], [4.65, 1.677, 12.008], [10.255, 0.447, 19.272], [2.569, 3.973, 21.637], [0.09, 5.718, 23.397], [10.297, 7.54, 19.268], [0.044, 0.474, 21.439], [4.039, 0.467, 23.031], [5.411, 2.22, 15.379], [1.21, 2.26, 19.827], [7.821, 0.467, 21.644], [9.434, 7.42, 15.226], [2.892, 2.22, 23.448], [2.892, 5.722, 23.452], [8.225, 5.652, 12.259], [4.521, 8.923, 13.671], [7.816, 5.741, 17.946], [9.23, 0.788, 14.674], [8.943, 9.435, 15.509], [4.445, 0.057, 15.538], [7.117, 7.9, 12.67], [4.228, 4.225, 15.479], [1.226, 7.433, 17.885], [1.239, 0.501, 17.959], [6.653, 7.448, 17.888], [0.499, 1.658, 15.201], [2.44, 7.29, 14.864], [2.891, 0.702, 14.084], [7.777, 9.325, 17.325], [9.173, 4.032, 17.537], [6.709, 1.764, 11.456], [3.846, 3.888, 17.794], [2.87, 5.751, 16.341], [0.247, 4.059, 15.657], [6.543, 0.576, 17.711], [4.676, 6.302, 14.551]]}, "run_times": ["melt and quench of 2 cells with the learned potential PET-MAD, 64 runs (166 atoms): 3,130 to 5,239 s each on 4 vCPUs (AMD EPYC, Intel Xeon).", "r²SCAN relaxation in VASP, 128 runs (166 atoms): 823 to 12,157 s each on 16 vCPUs (AMD EPYC, Intel Xeon).", "HSE06 single point in VASP, 4 runs (166 atoms): 1,653 to 2,322 s each on 16 vCPUs (AMD EPYC, Intel Xeon)."]}